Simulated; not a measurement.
{"formula": "C12H10N2O7S2Zn2", "space_group": "P-1", "property": "orbital make-up of the electronic states", "method": {"name": "r²SCAN+rVV10, with Löwdin's projections of the states", "program": "our DFT code", "known_error": "In our tests on 61 crystals, our DFT code and VASP agreed within 0.05 eV on a centre and 1 point on a share nine times in ten, but another choice of orbitals often changes a share by 10 to 60% of itself, and typically moves a centre by 0.1 eV, or by 0.3 for an early metal's d and 0.7 for a metal's p."}, "notes": ["Our DFT code projects the states on free atoms' orbitals, made orthogonal by Löwdin's method, and our own script averages over energy, so counts and shares are approximate.", "A shell's centre is the mean energy of the middle 80% of its filled states, over all its element's atoms, and its marks are the means around their 10% and 90% points. Its count includes its share of the bonds, so a formally empty shell has one too.", "In our tests against measurement (in arXiv:1505.05245 and arXiv:2007.11150), r²SCAN put the d states of Zn and Cd 1.6 to 3.2 eV too high.", "Energies are from the valence-band top, and states are counted down to −12 eV, or −17 for Zn 3d. A shell may have gaps between its marks, so its centre is a mean and needn't be a level. Weight in a distant band can pull a mark far out, and the centre too.", "The shares of the highest filled and the lowest empty state are means over any states that are degenerate with them. Those within 0.3 eV can differ, since a flatter band nearby can outweigh that state.", "The rest of the states lies in shells that aren't named, such as most elements' outer s, or in no orbital, as between the atoms. Most metals' empty p shells aren't projected on, so their neighbours' counts and shares take in part of that weight.", "The remaining notes are on the crystal's structure and ground state.", "The gap in r²SCAN+rVV10 is typically 20 to 30% too narrow, by our tests."], "caution": "Some of these results are doubtful; see the notes after them.", "values": {"filled_shells": {"N 2p": {"electrons_per_atom": 3.6, "centre_eV": -4.96, "lower_mark_eV": -10.1, "upper_mark_eV": -1.4}, "H 1s": {"electrons_per_atom": 0.6, "centre_eV": -6.31, "lower_mark_eV": -10.0, "upper_mark_eV": -3.5}, "Zn 3d": {"electrons_per_atom": 9.9, "centre_eV": -4.81, "lower_mark_eV": -6.3, "upper_mark_eV": -3.0}, "C 2p": {"electrons_per_atom": 2.7, "centre_eV": -5.25, "lower_mark_eV": -9.9, "upper_mark_eV": -1.5}, "O 2p": {"electrons_per_atom": 5.0, "centre_eV": -3.71, "lower_mark_eV": -7.9, "upper_mark_eV": -1.0}, "S 3p": {"electrons_per_atom": 2.1, "centre_eV": -5.17, "lower_mark_eV": -7.6, "upper_mark_eV": -0.4}}, "shares_within_0.3_eV_of_the_valence_band_top_percent": {"O 2p": 55, "S 3p": 18, "Zn 3d": 4, "C 2p": 3, "N 2p": 1, "the rest": 19}, "shares_within_0.3_eV_of_the_conduction_band_bottom_percent": {"C 2p": 72, "N 2p": 22, "O 2p": 1, "the rest": 4}, "shares_of_the_highest_filled_state_percent": {"O 2p": 54, "S 3p": 18, "C 2p": 6, "Zn 3d": 4, "N 2p": 1, "the rest": 17}, "shares_of_the_lowest_empty_state_percent": {"C 2p": 70, "N 2p": 24, "O 2p": 1, "the rest": 5}}, "structure": {"cell": {"a": 7.886, "b": 9.309, "c": 10.026, "alpha": 82.46, "beta": 82.1, "gamma": 76.29}, "sites": [["N", "2i", 0.1019, 0.0159, 0.2019], ["N", "2i", 0.3464, 0.7691, 0.1546], ["H", "2i", 0.0073, 0.348, 0.9266], ["H", "2i", 0.086, 0.8597, 0.67], ["H", "2i", 0.105, 0.2203, 0.4996], ["H", "2i", 0.157, 0.6447, 0.8389], ["H", "2i", 0.1593, 0.0465, 0.5364], ["H", "2i", 0.2397, 0.2068, 0.766], ["H", "2i", 0.3149, 0.4675, 0.995], ["H", "2i", 0.3611, 0.2695, 0.1883], ["H", "2i", 0.4731, 0.9836, 0.7251], ["H", "2i", 0.4893, 0.564, 0.2221], ["Zn", "2i", 0.1746, 0.8233, 0.3321], ["Zn", "2i", 0.2622, 0.4959, 0.5548], ["C", "2i", 0.0184, 0.8625, 0.7715], ["C", "2i", 0.0318, 0.2548, 0.0038], ["C", "2i", 0.0578, 0.7404, 0.8686], ["C", "2i", 0.1608, 0.1271, 0.9726], ["C", "2i", 0.1908, 0.0097, 0.0766], ["C", "2i", 0.2641, 0.1149, 0.8443], ["C", "2i", 0.3231, 0.8786, 0.0521], ["C", "2i", 0.3922, 0.9914, 0.8218], ["C", "2i", 0.4177, 0.368, 0.9852], ["C", "2i", 0.4247, 0.8701, 0.9248], ["C", "2i", 0.4428, 0.2589, 0.0921], ["C", "2i", 0.4733, 0.649, 0.1369], ["O", "2i", 0.0785, 0.1375, 0.5641], ["O", "2i", 0.0816, 0.4496, 0.6969], ["O", "2i", 0.165, 0.3508, 0.375], ["O", "2i", 0.1747, 0.6037, 0.3865], ["O", "2i", 0.2953, 0.8755, 0.4724], ["O", "2i", 0.3525, 0.6474, 0.6294], ["O", "2i", 0.4497, 0.3188, 0.5748], ["S", "2i", 0.1179, 0.4987, 0.2945], ["S", "2i", 0.4428, 0.763, 0.5435]], "relaxed_in": "r²SCAN+rVV10", "starting_structure": "a measured one from the Crystallography Open Database"}, "ground_state": {"method": "r²SCAN+rVV10", "program": "our DFT code", "energy_above_hull_meV_per_atom": 222, "magnetic_order": "none"}, "notes_on_the_results": {"notes": ["What a shell has below the lowest energy that is counted, as in the 2s bands of N, O and F, is left out, so its count can be short. That limit may run through a band here, so the marks and centres of N 2p and H 1s may depend on it.", "The remaining notes are on the crystal's structure and ground state.", "Its volume ends 5% smaller than in the measured structure from which it began. The calculation leaves out thermal and zero-point expansion."]}, "run_times": {"this_property": ["Our DFT code, r²SCAN+rVV10 single point with density of states (70 atoms, 36 k-points, 336-point k-mesh for the density of states): 5.0 min on 16 vCPUs (AMD EPYC)."]}}